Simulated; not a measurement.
{"formula": "BaV2(P2O7)2", "space_group": "C2/c", "property": "infrared spectrum", "method": {"name": "r²SCAN+U (U = 1 eV on V), from the harmonic vibrations at Γ and the Born charges, with those charges from Berry phases, and with the electronic permittivity in HSE06", "program": "dft", "known_error": "In our tests of r²SCAN on 200 measured infrared and Raman lines of 41 crystals, half of the frequencies were within 1.6% and nine in ten within 7%, soft ones worst, but no intensity was compared with a measurement; none of those tests was on a magnet."}, "notes": ["In our tests HSE06's electronic permittivity was 5% below the measured one in MnO, and 7 to 25% below PBEsol+U's in four oxides.", "By symmetry, the optical modes are 28Ag + 29Bg, seen in Raman spectra alone; and 33Au + 33Bu, seen in infrared spectra alone.", "Only a few kinds of bond are examined in naming a mode's motion, so it may also stretch others.", "The magnetic order has less symmetry than the atoms, and the modes are averaged over its domains, so any splitting that it causes is left out.", "The lines are at their harmonic, transverse frequencies. Stability away from Γ wasn't calculated. Intensities are areas, averaged over directions and for a mole of the formula as it's written. A relative one has the largest as 100, and is null where symmetry forbids the line. Brackets give the direction of the field that is absorbed. Only the main shares of the kinetic energy are given.", "The remaining notes are on the crystal's structure and ground state.", "A real form can lie above another if it is made at high pressure or temperature. DFT can also misrank two forms, as r²SCAN puts rutile above anatase, and hcp Co above bcc.", "In our tests on oxides, the gap in r²SCAN with a U missed measured ones by 0.5 eV on average, and was about as often too wide as too narrow.", "r²SCAN+U can choose the wrong magnetic order, or give one to a crystal that really has none."], "caution": "Some of these results are doubtful; see the notes after them.", "structure": {"cell": {"a": 10.663, "b": 10.467, "c": 9.731, "beta": 102.7}, "sites": [["Ba", "4c", 0.25, 0.25, 0], ["V", "4a", 0, 0, 0], ["V", "4e", 0, 0.4512, 0.25], ["P", "8f", 0.0603, 0.3107, 0.5568], ["P", "8f", 0.2192, 0.0436, 0.2999], ["O", "8f", 0.0232, 0.1741, 0.5819], ["O", "8f", 0.0328, 0.4006, 0.8915], ["O", "8f", 0.0669, 0.3342, 0.4054], ["O", "8f", 0.1294, 0.0831, 0.164], ["O", "8f", 0.153, 0.0085, 0.4175], ["O", "8f", 0.1828, 0.4407, 0.2098], ["O", "8f", 0.1999, 0.3264, 0.6561]], "relaxed_in": "r²SCAN+U (U = 1 eV on V)", "starting_structure": "a measured one from the Crystallography Open Database"}, "values": {"infrared_active_lines": 66, "strongest_line_cm-1": 1094, "its_intensity_km_per_mol": 2131, "total_intensity_km_per_mol": 19133, "highest_polar_longitudinal_frequency_cm-1": 1242, "lines": [{"frequency_cm-1": 42, "symmetry": "Bu (⊥ b)", "relative_intensity": 2, "raman_active": false, "kinetic_energy": "Ba 76%"}, {"frequency_cm-1": 53, "symmetry": "Au (∥ b)", "relative_intensity": 0, "raman_active": false, "kinetic_energy": "Ba 96%"}, {"frequency_cm-1": 81, "symmetry": "Bu (⊥ b)", "relative_intensity": 0, "raman_active": false, "kinetic_energy": "Ba 81%"}, {"frequency_cm-1": 83, "symmetry": "Au (∥ b)", "relative_intensity": 0, "raman_active": false, "kinetic_energy": "Ba 61%, O 25%"}, {"frequency_cm-1": 89, "symmetry": "Au (∥ b)", "relative_intensity": 3, "raman_active": false, "kinetic_energy": "Ba 75%"}, {"frequency_cm-1": 89, "symmetry": "Bg", "relative_intensity": null, "raman_active": true, "kinetic_energy": "O 76%, P 20%"}, {"frequency_cm-1": 100, "symmetry": "Bg", "relative_intensity": null, "raman_active": true, "kinetic_energy": "O 70%, P 21%", "motion": "turns P₂O₇ groups"}, {"frequency_cm-1": 104, "symmetry": "Ag", "relative_intensity": null, "raman_active": true, "kinetic_energy": "O 84%, P 15%"}, {"frequency_cm-1": 110, "symmetry": "Bu (⊥ b)", "relative_intensity": 1, "raman_active": false, "kinetic_energy": "O 47%, Ba 28%"}, {"frequency_cm-1": 111, "symmetry": "Au (∥ b)", "relative_intensity": 0, "raman_active": false, "kinetic_energy": "O 74%"}, {"frequency_cm-1": 115, "symmetry": "Ag", "relative_intensity": null, "raman_active": true, "kinetic_energy": "O 86%"}, {"frequency_cm-1": 119, "symmetry": "Bu (⊥ b)", "relative_intensity": 2, "raman_active": false, "kinetic_energy": "Ba 49%, O 27%"}, {"frequency_cm-1": 136, "symmetry": "Bg", "relative_intensity": null, "raman_active": true, "kinetic_energy": "O 79%"}, {"frequency_cm-1": 137, "symmetry": "Au (∥ b)", "relative_intensity": 0, "raman_active": false, "kinetic_energy": "O 48%, Ba 32%"}, {"frequency_cm-1": 140, "symmetry": "Bu (⊥ b)", "relative_intensity": 0, "raman_active": false, "kinetic_energy": "O 81%", "motion": "turns P₂O₇ groups"}, {"frequency_cm-1": 141, "symmetry": "Bg", "relative_intensity": null, "raman_active": true, "kinetic_energy": "O 87%"}, {"frequency_cm-1": 142, "symmetry": "Ag", "relative_intensity": null, "raman_active": true, "kinetic_energy": "O 61%, P 29%", "motion": "shifts P₂O₇ groups"}, {"frequency_cm-1": 148, "symmetry": "Bu (⊥ b)", "relative_intensity": 0, "raman_active": false, "kinetic_energy": "O 71%"}, {"frequency_cm-1": 151, "symmetry": "Ag", "relative_intensity": null, "raman_active": true, "kinetic_energy": "O 78%"}, {"frequency_cm-1": 163, "symmetry": "Bu (⊥ b)", "relative_intensity": 0, "raman_active": false, "kinetic_energy": "O 68%, P 23%"}, {"frequency_cm-1": 169, "symmetry": "Au (∥ b)", "relative_intensity": 0, "raman_active": false, "kinetic_energy": "O 71%"}, {"frequency_cm-1": 179, "symmetry": "Bg", "relative_intensity": null, "raman_active": true, "kinetic_energy": "O 60%, P 27%", "motion": "shifts P₂O₇ groups"}, {"frequency_cm-1": 180, "symmetry": "Au (∥ b)", "relative_intensity": 0, "raman_active": false, "kinetic_energy": "O 73%, V 17%"}, {"frequency_cm-1": 180, "symmetry": "Ag", "relative_intensity": null, "raman_active": true, "kinetic_energy": "O 80%, P 20%"}, {"frequency_cm-1": 199, "symmetry": "Bg", "relative_intensity": null, "raman_active": true, "kinetic_energy": "O 65%, V 19%, P 16%"}, {"frequency_cm-1": 206, "symmetry": "Ag", "relative_intensity": null, "raman_active": true, "kinetic_energy": "O 74%"}, {"frequency_cm-1": 208, "symmetry": "Bu (⊥ b)", "relative_intensity": 1, "raman_active": false, "kinetic_energy": "O 80%"}, {"frequency_cm-1": 212, "symmetry": "Au (∥ b)", "relative_intensity": 0, "raman_active": false, "kinetic_energy": "O 72%, P 21%", "motion": "shifts P₂O₇ groups"}, {"frequency_cm-1": 215, "symmetry": "Bu (⊥ b)", "relative_intensity": 4, "raman_active": false, "kinetic_energy": "O 65%, V 18%, P 15%"}, {"frequency_cm-1": 217, "symmetry": "Bg", "relative_intensity": null, "raman_active": true, "kinetic_energy": "O 82%, P 17%", "motion": "bends P₂O₇ groups"}, {"frequency_cm-1": 220, "symmetry": "Ag", "relative_intensity": null, "raman_active": true, "kinetic_energy": "O 75%, P 21%"}, {"frequency_cm-1": 226, "symmetry": "Au (∥ b)", "relative_intensity": 3, "raman_active": false, "kinetic_energy": "O 63%, P 22%, V 15%", "motion": "turns P₂O₇ groups"}, {"frequency_cm-1": 236, "symmetry": "Bg", "relative_intensity": null, "raman_active": true, "kinetic_energy": "O 85%"}, {"frequency_cm-1": 243, "symmetry": "Bu (⊥ b)", "relative_intensity": 1, "raman_active": false, "kinetic_energy": "O 65%, V 27%", "motion": "bends P₂O₇ groups"}, {"frequency_cm-1": 244, "symmetry": "Au (∥ b)", "relative_intensity": 0, "raman_active": false, "kinetic_energy": "O 68%, V 30%"}, {"frequency_cm-1": 250, "symmetry": "Ag", "relative_intensity": null, "raman_active": true, "kinetic_energy": "O 77%, P 20%"}, {"frequency_cm-1": 254, "symmetry": "Bu (⊥ b)", "relative_intensity": 2, "raman_active": false, "kinetic_energy": "O 55%, V 40%"}, {"frequency_cm-1": 257, "symmetry": "Au (∥ b)", "relative_intensity": 0, "raman_active": false, "kinetic_energy": "O 80%", "motion": "bends P₂O₇ groups"}, {"frequency_cm-1": 266, "symmetry": "Au (∥ b)", "relative_intensity": 0, "raman_active": false, "kinetic_energy": "V 51%, O 40%"}, {"frequency_cm-1": 279, "symmetry": "Bg", "relative_intensity": null, "raman_active": true, "kinetic_energy": "O 75%, P 16%"}, {"frequency_cm-1": 283, "symmetry": "Bu (⊥ b)", "relative_intensity": 1, "raman_active": false, "kinetic_energy": "O 54%, V 46%"}, {"frequency_cm-1": 285, "symmetry": "Ag", "relative_intensity": null, "raman_active": true, "kinetic_energy": "O 84%", "motion": "bends P₂O₇ groups"}, {"frequency_cm-1": 290, "symmetry": "Au (∥ b)", "relative_intensity": 2, "raman_active": false, "kinetic_energy": "O 53%, V 37%"}, {"frequency_cm-1": 295, "symmetry": "Bu (⊥ b)", "relative_intensity": 5, "raman_active": false, "kinetic_energy": "V 55%, O 41%"}, {"frequency_cm-1": 305, "symmetry": "Ag", "relative_intensity": null, "raman_active": true, "kinetic_energy": "O 60%, V 35%"}, {"frequency_cm-1": 309, "symmetry": "Bg", "relative_intensity": null, "raman_active": true, "kinetic_energy": "O 54%, V 37%"}, {"frequency_cm-1": 314, "symmetry": "Bg", "relative_intensity": null, "raman_active": true, "kinetic_energy": "O 59%, V 33%"}, {"frequency_cm-1": 317, "symmetry": "Bu (⊥ b)", "relative_intensity": 29, "raman_active": false, "kinetic_energy": "O 60%, V 35%"}, {"frequency_cm-1": 320, "symmetry": "Au (∥ b)", "relative_intensity": 28, "raman_active": false, "kinetic_energy": "O 50%, V 39%"}, {"frequency_cm-1": 328, "symmetry": "Bu (⊥ b)", "relative_intensity": 36, "raman_active": false, "kinetic_energy": "V 50%, O 41%"}, {"frequency_cm-1": 345, "symmetry": "Au (∥ b)", "relative_intensity": 0, "raman_active": false, "kinetic_energy": "O 60%, V 32%", "motion": "bends P₂O₇ groups"}, {"frequency_cm-1": 349, "symmetry": "Ag", "relative_intensity": null, "raman_active": true, "kinetic_energy": "O 91%", "motion": "bends P₂O₇ groups"}, {"frequency_cm-1": 353, "symmetry": "Bg", "relative_intensity": null, "raman_active": true, "kinetic_energy": "O 77%", "motion": "bends P₂O₇ groups"}, {"frequency_cm-1": 363, "symmetry": "Bu (⊥ b)", "relative_intensity": 18, "raman_active": false, "kinetic_energy": "O 66%, V 28%", "motion": "bends P₂O₇ groups"}, {"frequency_cm-1": 370, "symmetry": "Au (∥ b)", "relative_intensity": 1, "raman_active": false, "kinetic_energy": "O 79%, V 20%", "motion": "bends P₂O₇ groups"}, {"frequency_cm-1": 378, "symmetry": "Bu (⊥ b)", "relative_intensity": 7, "raman_active": false, "kinetic_energy": "O 78%, V 15%", "motion": "bends P₂O₇ groups"}, {"frequency_cm-1": 386, "symmetry": "Bg", "relative_intensity": null, "raman_active": true, "kinetic_energy": "O 93%", "motion": "bends P₂O₇ groups"}, {"frequency_cm-1": 393, "symmetry": "Au (∥ b)", "relative_intensity": 12, "raman_active": false, "kinetic_energy": "O 67%, V 25%", "motion": "bends P₂O₇ groups"}, {"frequency_cm-1": 399, "symmetry": "Bg", "relative_intensity": null, "raman_active": true, "kinetic_energy": "O 79%", "motion": "bends P₂O₇ groups"}, {"frequency_cm-1": 401, "symmetry": "Ag", "relative_intensity": null, "raman_active": true, "kinetic_energy": "O 81%, P 19%", "motion": "bends P₂O₇ groups"}, {"frequency_cm-1": 403, "symmetry": "Ag", "relative_intensity": null, "raman_active": true, "kinetic_energy": "O 91%", "motion": "bends P₂O₇ groups"}, {"frequency_cm-1": 410, "symmetry": "Au (∥ b)", "relative_intensity": 0, "raman_active": false, "kinetic_energy": "O 78%, V 17%", "motion": "bends P₂O₇ groups"}, {"frequency_cm-1": 416, "symmetry": "Bg", "relative_intensity": null, "raman_active": true, "kinetic_energy": "O 90%", "motion": "bends P₂O₇ groups"}, {"frequency_cm-1": 421, "symmetry": "Bu (⊥ b)", "relative_intensity": 5, "raman_active": false, "kinetic_energy": "O 91%", "motion": "bends P₂O₇ groups"}, {"frequency_cm-1": 422, "symmetry": "Ag", "relative_intensity": null, "raman_active": true, "kinetic_energy": "O 96%", "motion": "bends P₂O₇ groups"}, {"frequency_cm-1": 428, "symmetry": "Au (∥ b)", "relative_intensity": 0, "raman_active": false, "kinetic_energy": "O 87%", "motion": "bends P₂O₇ groups"}, {"frequency_cm-1": 434, "symmetry": "Bu (⊥ b)", "relative_intensity": 10, "raman_active": false, "kinetic_energy": "O 66%, V 30%", "motion": "bends P₂O₇ groups"}, {"frequency_cm-1": 487, "symmetry": "Bg", "relative_intensity": null, "raman_active": true, "kinetic_energy": "O 70%, P 24%", "motion": "bends P₂O₇ groups"}, {"frequency_cm-1": 491, "symmetry": "Bu (⊥ b)", "relative_intensity": 13, "raman_active": false, "kinetic_energy": "O 78%, P 17%", "motion": "bends P₂O₇ groups"}, {"frequency_cm-1": 499, "symmetry": "Ag", "relative_intensity": null, "raman_active": true, "kinetic_energy": "O 77%, P 23%", "motion": "bends P₂O₇ groups"}, {"frequency_cm-1": 500, "symmetry": "Bg", "relative_intensity": null, "raman_active": true, "kinetic_energy": "O 80%, P 17%", "motion": "bends P₂O₇ groups"}, {"frequency_cm-1": 510, "symmetry": "Au (∥ b)", "relative_intensity": 6, "raman_active": false, "kinetic_energy": "O 78%, P 16%", "motion": "bends P₂O₇ groups"}, {"frequency_cm-1": 512, "symmetry": "Bu (⊥ b)", "relative_intensity": 13, "raman_active": false, "kinetic_energy": "O 65%, P 26%", "motion": "bends P₂O₇ groups"}, {"frequency_cm-1": 512, "symmetry": "Ag", "relative_intensity": null, "raman_active": true, "kinetic_energy": "O 75%, P 25%", "motion": "bends P₂O₇ groups"}, {"frequency_cm-1": 525, "symmetry": "Au (∥ b)", "relative_intensity": 2, "raman_active": false, "kinetic_energy": "O 66%, P 22%", "motion": "bends P₂O₇ groups"}, {"frequency_cm-1": 530, "symmetry": "Ag", "relative_intensity": null, "raman_active": true, "kinetic_energy": "O 71%, P 28%", "motion": "bends P₂O₇ groups"}, {"frequency_cm-1": 533, "symmetry": "Bu (⊥ b)", "relative_intensity": 23, "raman_active": false, "kinetic_energy": "O 64%, P 30%", "motion": "bends P₂O₇ groups"}, {"frequency_cm-1": 535, "symmetry": "Bg", "relative_intensity": null, "raman_active": true, "kinetic_energy": "O 68%, P 30%", "motion": "bends P₂O₇ groups"}, {"frequency_cm-1": 542, "symmetry": "Au (∥ b)", "relative_intensity": 7, "raman_active": false, "kinetic_energy": "O 69%, P 28%", "motion": "bends P₂O₇ groups"}, {"frequency_cm-1": 568, "symmetry": "Ag", "relative_intensity": null, "raman_active": true, "kinetic_energy": "O 67%, P 32%", "motion": "bends P₂O₇ groups"}, {"frequency_cm-1": 581, "symmetry": "Bg", "relative_intensity": null, "raman_active": true, "kinetic_energy": "O 65%, P 32%", "motion": "bends P₂O₇ groups"}, {"frequency_cm-1": 582, "symmetry": "Au (∥ b)", "relative_intensity": 6, "raman_active": false, "kinetic_energy": "O 77%, P 23%", "motion": "bends P₂O₇ groups"}, {"frequency_cm-1": 584, "symmetry": "Bu (⊥ b)", "relative_intensity": 5, "raman_active": false, "kinetic_energy": "O 68%, P 25%", "motion": "bends P₂O₇ groups"}, {"frequency_cm-1": 593, "symmetry": "Bu (⊥ b)", "relative_intensity": 1, "raman_active": false, "kinetic_energy": "O 65%, P 26%", "motion": "bends P₂O₇ groups"}, {"frequency_cm-1": 593, "symmetry": "Bg", "relative_intensity": null, "raman_active": true, "kinetic_energy": "O 70%, P 25%", "motion": "bends P₂O₇ groups"}, {"frequency_cm-1": 602, "symmetry": "Au (∥ b)", "relative_intensity": 15, "raman_active": false, "kinetic_energy": "O 61%, P 28%", "motion": "bends P₂O₇ groups"}, {"frequency_cm-1": 607, "symmetry": "Bg", "relative_intensity": null, "raman_active": true, "kinetic_energy": "O 69%, P 29%", "motion": "bends P₂O₇ groups"}, {"frequency_cm-1": 608, "symmetry": "Ag", "relative_intensity": null, "raman_active": true, "kinetic_energy": "O 77%, P 21%", "motion": "bends P₂O₇ groups"}, {"frequency_cm-1": 623, "symmetry": "Ag", "relative_intensity": null, "raman_active": true, "kinetic_energy": "O 69%, P 26%", "motion": "bends P₂O₇ groups"}, {"frequency_cm-1": 625, "symmetry": "Bu (⊥ b)", "relative_intensity": 7, "raman_active": false, "kinetic_energy": "O 63%, P 30%", "motion": "bends P₂O₇ groups"}, {"frequency_cm-1": 627, "symmetry": "Au (∥ b)", "relative_intensity": 0, "raman_active": false, "kinetic_energy": "O 66%, P 29%", "motion": "bends P₂O₇ groups"}, {"frequency_cm-1": 750, "symmetry": "Au (∥ b)", "relative_intensity": 14, "raman_active": false, "kinetic_energy": "P 50%, O 48%", "motion": "stretches P–O symmetrically"}, {"frequency_cm-1": 751, "symmetry": "Ag", "relative_intensity": null, "raman_active": true, "kinetic_energy": "P 51%, O 49%", "motion": "stretches P–O symmetrically"}, {"frequency_cm-1": 760, "symmetry": "Bu (⊥ b)", "relative_intensity": 0, "raman_active": false, "kinetic_energy": "O 50%, P 49%", "motion": "stretches P–O symmetrically"}, {"frequency_cm-1": 768, "symmetry": "Bg", "relative_intensity": null, "raman_active": true, "kinetic_energy": "O 54%, P 45%", "motion": "stretches P–O symmetrically"}, {"frequency_cm-1": 935, "symmetry": "Ag", "relative_intensity": null, "raman_active": true, "kinetic_energy": "O 79%, P 21%", "motion": "stretches P–O"}, {"frequency_cm-1": 936, "symmetry": "Bu (⊥ b)", "relative_intensity": 99, "raman_active": false, "kinetic_energy": "O 78%, P 22%", "motion": "stretches P–O"}, {"frequency_cm-1": 936, "symmetry": "Bg", "relative_intensity": null, "raman_active": true, "kinetic_energy": "O 78%, P 22%", "motion": "stretches P–O"}, {"frequency_cm-1": 938, "symmetry": "Au (∥ b)", "relative_intensity": 19, "raman_active": false, "kinetic_energy": "O 77%, P 22%", "motion": "stretches P–O"}, {"frequency_cm-1": 1020, "symmetry": "Bg", "relative_intensity": null, "raman_active": true, "kinetic_energy": "O 83%, P 16%", "motion": "stretches P–O"}, {"frequency_cm-1": 1020, "symmetry": "Ag", "relative_intensity": null, "raman_active": true, "kinetic_energy": "O 85%", "motion": "stretches P–O"}, {"frequency_cm-1": 1022, "symmetry": "Bu (⊥ b)", "relative_intensity": 14, "raman_active": false, "kinetic_energy": "O 82%, P 17%", "motion": "stretches P–O"}, {"frequency_cm-1": 1026, "symmetry": "Au (∥ b)", "relative_intensity": 34, "raman_active": false, "kinetic_energy": "O 86%", "motion": "stretches P–O"}, {"frequency_cm-1": 1053, "symmetry": "Bu (⊥ b)", "relative_intensity": 47, "raman_active": false, "kinetic_energy": "O 78%, P 22%", "motion": "stretches P–O"}, {"frequency_cm-1": 1060, "symmetry": "Bg", "relative_intensity": null, "raman_active": true, "kinetic_energy": "O 77%, P 23%", "motion": "stretches P–O"}, {"frequency_cm-1": 1062, "symmetry": "Ag", "relative_intensity": null, "raman_active": true, "kinetic_energy": "O 74%, P 26%", "motion": "stretches P–O"}, {"frequency_cm-1": 1063, "symmetry": "Au (∥ b)", "relative_intensity": 36, "raman_active": false, "kinetic_energy": "O 81%, P 18%", "motion": "stretches P–O"}, {"frequency_cm-1": 1071, "symmetry": "Au (∥ b)", "relative_intensity": 6, "raman_active": false, "kinetic_energy": "O 65%, P 35%", "motion": "stretches P–O antisymmetrically"}, {"frequency_cm-1": 1072, "symmetry": "Ag", "relative_intensity": null, "raman_active": true, "kinetic_energy": "O 66%, P 34%", "motion": "stretches P–O antisymmetrically"}, {"frequency_cm-1": 1073, "symmetry": "Bu (⊥ b)", "relative_intensity": 69, "raman_active": false, "kinetic_energy": "O 64%, P 35%", "motion": "stretches P–O antisymmetrically"}, {"frequency_cm-1": 1078, "symmetry": "Bg", "relative_intensity": null, "raman_active": true, "kinetic_energy": "O 72%, P 27%", "motion": "stretches P–O"}, {"frequency_cm-1": 1091, "symmetry": "Bg", "relative_intensity": null, "raman_active": true, "kinetic_energy": "O 60%, P 39%", "motion": "stretches P–O antisymmetrically"}, {"frequency_cm-1": 1094, "symmetry": "Bu (⊥ b)", "relative_intensity": 100, "raman_active": false, "kinetic_energy": "O 68%, P 32%", "motion": "stretches P–O"}, {"frequency_cm-1": 1097, "symmetry": "Au (∥ b)", "relative_intensity": 74, "raman_active": false, "kinetic_energy": "O 63%, P 37%", "motion": "stretches P–O antisymmetrically"}, {"frequency_cm-1": 1099, "symmetry": "Bu (⊥ b)", "relative_intensity": 21, "raman_active": false, "kinetic_energy": "O 64%, P 36%", "motion": "stretches P–O antisymmetrically"}, {"frequency_cm-1": 1109, "symmetry": "Ag", "relative_intensity": null, "raman_active": true, "kinetic_energy": "O 59%, P 41%", "motion": "stretches P–O antisymmetrically"}, {"frequency_cm-1": 1114, "symmetry": "Ag", "relative_intensity": null, "raman_active": true, "kinetic_energy": "O 73%, P 27%", "motion": "stretches P–O"}, {"frequency_cm-1": 1116, "symmetry": "Bg", "relative_intensity": null, "raman_active": true, "kinetic_energy": "O 61%, P 38%", "motion": "stretches P–O antisymmetrically"}, {"frequency_cm-1": 1135, "symmetry": "Bu (⊥ b)", "relative_intensity": 80, "raman_active": false, "kinetic_energy": "O 58%, P 42%", "motion": "stretches P–O antisymmetrically"}, {"frequency_cm-1": 1140, "symmetry": "Au (∥ b)", "relative_intensity": 9, "raman_active": false, "kinetic_energy": "O 59%, P 41%", "motion": "stretches P–O antisymmetrically"}, {"frequency_cm-1": 1209, "symmetry": "Au (∥ b)", "relative_intensity": 0, "raman_active": false, "kinetic_energy": "O 61%, P 38%", "motion": "stretches P–O antisymmetrically"}, {"frequency_cm-1": 1220, "symmetry": "Ag", "relative_intensity": null, "raman_active": true, "kinetic_energy": "O 61%, P 39%", "motion": "stretches P–O antisymmetrically"}, {"frequency_cm-1": 1243, "symmetry": "Bg", "relative_intensity": null, "raman_active": true, "kinetic_energy": "O 62%, P 38%", "motion": "stretches P–O antisymmetrically"}]}, "ground_state": {"method": "r²SCAN+U", "program": "dft", "energy_above_hull_meV_per_atom": 6, "magnetic_order": "ferrimagnetic"}, "notes_on_the_results": {"notes": ["The second strongest line, at 936 cm⁻¹, is 99% as strong as the strongest, so a small error could make them change places.", "The Born charges, as means over directions and each element's atoms, are 2.74 for Ba, 3.86 for V, 3.90 for P and −1.86 for O. A line's dipole needn't follow from the mean Born charges, since their principal values run from 3.18 to 4.57 for V and from −3.67 to −0.98 for O.", "The remaining notes are on the crystal's structure and ground state.", "The crystal lies 6 meV per atom above another structure of this formula, one from the Materials Project in space group P-1."]}, "run_times": {"this_property": ["r²SCAN+U finite-difference Γ-point phonons with their ground state (42 atoms, 32 k-points, spin-polarised): 92 min on 16 vCPUs (Intel Xeon).", "r²SCAN+U single point with Berry-phase polarisation, 127 runs (42 atoms, 48 k-points, spin-polarised): 49 s to 3.7 min each on 16 vCPUs, summing to 4.4 h.", "HSE06 single point (42 atoms, 12 k-points, spin-polarised): 19 min on 16 vCPUs (AMD EPYC).", "HSE06 DFPT permittivity and Born charges with their ground state (42 atoms, 12 k-points, further k-points of its own for the field's response, spin-polarised): 38 min on 32 vCPUs (Intel Xeon).", "Together these used 121 vCPU-hours."]}}